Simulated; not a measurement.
{"formula": "NbF5", "space_group": "C2/m", "property": "Bader charges", "method": {"name": "r²SCAN+rVV10, with Bader's analysis of the density", "program": "our DFT code", "known_error": "In our tests on over 100 crystals, our DFT code's and VASP's mean charges of an element differed by 0.01 e in the median, and by about 0.3 e at most, in perchlorates, where our DFT code's match a calculation with all the electrons."}, "notes": ["Sites are numbered by element in the order of the structure's list, and are given only where an element's atoms differ by 0.05 e or more.", "A Bader charge is not an oxidation state: in a salt it's usually smaller, and in an alloy it also counts how the atoms share the space.", "Our own script averages the atoms' charges, and gives any maximum of the density on a bond between two like atoms of a non-metal or metalloid to those atoms.", "The remaining notes are on the crystal's structure and ground state.", "In a crystal of molecules, the gap in r²SCAN+rVV10 was typically 35 to 45% narrower than by G₀W₀ in our tests."], "structure": {"cell": {"a": 9.361, "b": 14.164, "c": 4.869, "beta": 98.75}, "sites": [["Nb", "4g", 0, 0.2061, 0], ["Nb", "4i", 0.2633, 0, 0.7387], ["F", "4i", 0.1273, 0, 0.4196], ["F", "4i", 0.3497, 0, 0.1117], ["F", "8j", 0.1138, 0.1873, 0.3436], ["F", "8j", 0.1218, 0.2911, 0.8718], ["F", "8j", 0.1237, 0.0966, 0.8788], ["F", "8j", 0.1277, 0.4017, 0.3585]], "relaxed_in": "r²SCAN+rVV10", "starting_structure": "a calculated one from the Materials Project"}, "values": {"mean_charges_e": {"Nb": 3.15, "F": -0.63}, "charges_of_unlike_sites_e": {"F1": -0.61, "F2": -0.63, "F3": -0.62, "F4": -0.59, "F5": -0.73, "F6": -0.59}, "mean_basin_volumes_Å3": {"Nb": 8.7, "F": 14.2}}, "ground_state": {"method": "r²SCAN+rVV10", "program": "our DFT code", "energy_above_hull_meV_per_atom": 0, "magnetic_order": "none"}, "run_times": {"this_property": ["Our DFT code, r²SCAN+rVV10 single point with Bader charges (24 atoms, 128 k-points): 17 s on 16 vCPUs (AMD EPYC)."]}}